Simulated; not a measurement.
{"formula": "LaNiIn3", "space_group": "I4mm", "property": "relaxed structure and formation energy", "method": {"name": "r²SCAN", "program": "dft", "known_error": "On alloys and other crystals with few anions or none in our tests, it missed measured formation enthalpies by 0.05 eV per atom and volumes by 1.5% on average. Its competing phases and elements may have used any of our builds. Put on one zero, their energies agreed within 0.13 meV per atom in nine of ten, but about one magnetic run in fifty ended in another state."}, "notes": ["A learned potential took the relaxation's first steps, and DFT finished it. No distortion of lower symmetry was looked for, except any that an order of spins or orbitals brings, so the crystal may be unstable against one.", "The hull is built from a list of measured and predicted phases of these elements, in the same method. Most of those were relaxed by a learned potential and then loosely by DFT, which in a few left the potential's cell as it was.", "In our tests the cohesive energies of 22 transition metals missed by 0.4 eV per atom on average, and a compound carries its elements' errors in proportion.", "The states at the Fermi level are averaged over about 0.1 eV.", "A label such as In1 counts that element's sites, in the structure's order.", "The formation energy is relative to double hcp La, ferromagnetic fcc Ni and tetragonal In."], "structure": {"cell": {"a": 4.606, "c": 11.117}, "sites": [["La", "2a", 0, 0, 0], ["Ni", "2a", 0, 0, 0.3588], ["In", "2a", 0, 0, 0.5809], ["In", "4b", 0, 0.5, 0.2585]], "relaxed_in": "r²SCAN", "before_relaxation": {"source": "a calculated one from the Open Quantum Materials Database", "space_group": "I4mm", "cell": {"a": 4.618, "c": 11.214}, "sites": [["La", "2a", 0, 0, 0], ["Ni", "2a", 0, 0, 0.3623], ["In", "2a", 0, 0, 0.5838], ["In", "4b", 0, 0.5, 0.2596]]}}, "values": {"formation_energy_eV_per_atom": -0.508, "energy_above_hull_meV_per_atom": 5, "cohesive_energy_eV_per_atom": 3.66, "band_gap_eV": 0.0, "states_at_fermi_level_per_eV_per_atom": 0.49, "unenhanced_sommerfeld_coefficient_mJ_per_K2_per_mol_of_atoms": 1.15, "density_g_per_cm3": 7.63, "volume_Å3_per_atom": 23.59, "magnetic_order": "none", "dimensions_of_bonding": 3, "is_polar": true, "nearest_neighbours_Å": {"Ni–In": 2.47, "La–In": 3.38}, "neighbours": {"La": "12 In (4 at 3.38, 4 at 3.54 and 4 at 3.68 Å) and 4 Ni at 3.62 Å", "Ni": "5 In (1 at 2.47 and 4 at 2.56 Å) and 4 La at 3.62 Å", "In1": "1 Ni at 2.47 Å, 4 In at 3.03 Å and 4 La at 3.38 Å", "In2": "2 Ni at 2.56 Å (128° apart), 6 In (2 at 3.03 and 4 at 3.26 Å) and 4 La (2 at 3.54 and 2 at 3.68 Å) [distorted cuboctahedron]"}, "lowest_mixture_of_other_formulas": [{"formula": "LaNiIn4", "space_group": "Cmcm", "share_of_atoms": 0.545, "formation_energy_eV_per_atom": -0.494, "structure_is_from": "the Materials Project"}, {"formula": "La5Ni6In11", "space_group": "Cmmm", "share_of_atoms": 0.4, "formation_energy_eV_per_atom": -0.516, "structure_is_from": "the Materials Project"}, {"formula": "LaIn2", "space_group": "Imma", "share_of_atoms": 0.054, "formation_energy_eV_per_atom": -0.67, "structure_is_from": "the Materials Project"}], "energy_above_that_mixture_meV_per_atom": 5}, "notes_on_the_results": {"notes": ["Another structure of this formula, one from Alexandria in space group Pnma, lies 5 meV per atom above the crystal, which counts as a tie, and its volume is about 3% smaller.", "No lower state came from starting with parallel or opposed spins."]}, "run_times": {"relaxation_and_ground_state": ["The learned potential PET-OMat, first guess at the structure, which DFT may not use (5 atoms): 9 s on 4 vCPUs (AMD EPYC).", "r²SCAN single point, 8 runs: from 8 s (5 atoms, 75 k-points, spin-polarised) to 40 s (10 atoms, 128 k-points, spin-polarised, light settings) on 4 vCPUs, summing to 2.0 min.", "r²SCAN single point (10 atoms, 128 k-points, spin-polarised, light settings): 8 s on 16 vCPUs (AMD EPYC).", "r²SCAN relaxation (5 atoms, 400 k-points, 4 steps): 17 s on 4 vCPUs (Intel Xeon).", "r²SCAN single point with band energies (5 atoms, 400 k-points, bands at 153 k-points): 17 s on 4 vCPUs (AMD EPYC).", "Together these used 13 vCPU-minutes."]}}